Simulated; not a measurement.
{"material": "amorphous SiO₂/largely crystalline HfO₂ with an oxide layer of 75% W and 25% Ce", "family": "dipole layers between amorphous silica and largely crystalline hafnia", "design": {"dopant": "W", "codopant": "Ce", "share": 25}, "added_cations_1e14_per_cm2": {"Ce": 1.81, "W": 5.44}, "method": "Learned potentials made this structure. NEP89 quenched the two films, and PET-MAD relaxed them, and then, with every mass set to 25 u, melted the middle of the stack at 5000 K, held it at 3200 K for 4.5 ps, cooled it to 1400 K in 9 ps and then to 100 K, and relaxed it. r²SCAN at 500 eV (PAW, Γ point, dipole correction) then relaxed it for up to 12 steps, towards 0.12 eV/Å. Atoms tagged 0 stayed where the potentials put them, and those tagged 2 moved as one body. The undoped stacks' and crystalline oxides' values were calculated beforehand in the DFT code, with the same PAW files. A threshold shift is the vacuum step of a blank, which is the same stack with a layer of HfO₂, less this stack's.", "check_against_measurements": "This method missed its check: for six elements, differences between mean shifts were 0.32 V off, where 0.25 was allowed and predicting no change gives 0.44. That supports a large change's direction, and not its size. The other quantities are unchecked. No measured shift was compared for Ce. No measured shift was compared for W.", "limits": "There is no silicon channel, gate metal or fixed charge, and the layer was put at the interface by hand. The potentials have no explicit long-range electrostatics. PET-MAD's energies favour large dipoles more than r²SCAN's do, so it probably exaggerates differences between layers. The slab's free faces can set its gap. The melt's height is fixed by an assumed volume for each oxide, which the added thickness mostly repeats.", "note": "This is one small glass. Its step scatters from glass to glass by 0.6 to 1.2 V, depending on the layer, so only the mean of many is a prediction. A state's shares are as the DFT code divides it among the atoms, and another division would give other shares.", "zero_of_the_shifts": "The blank only adds HfO₂ to HfO₂, which should shift nothing, yet its vacuum step lies 0.26 ± 0.05 V from that of the stack with no layer, for an unknown cause. So the zero of these shifts is unsure by about that much, and those from the blank were mostly more negative than the measured ones.", "threshold_shift_of_all_cells_V": {"mean": -0.38, "standard_error": 0.066, "cells": 123, "mean_from_the_stack_with_no_layer": -0.108}, "r2SCAN": {"vacuum_step_hafnia_less_silica_eV": -0.035, "slab_gap_eV": 0.868, "highest_filled_state_shares": {"Si": 0.0, "O": 0.95, "Hf": 0.05, "W": 0.0, "Ce": 0.0}, "lowest_empty_state_shares": {"Si": 0.0, "O": 0.03, "Hf": 0.0, "W": 0.0, "Ce": 0.96}, "threshold_shift_V": -1.591, "largest_force_left_eV_per_angstrom": 0.323, "dopants": {"Ce": {"effective_coordination_number": 5.09, "oxygen_bond_angstrom": 2.207, "share_of_its_oxygens_on_Si": 0.15, "share_of_its_oxygens_on_Hf": 0.46}, "W": {"effective_coordination_number": 4.43, "oxygen_bond_angstrom": 1.824, "share_of_its_oxygens_on_Si": 0.09, "share_of_its_oxygens_on_Hf": 0.3}}, "Si_O_Si_bridges": 46, "oxygens_on_one_Si": 4, "O_O_bonds": 0}, "structure_from_the_learned_potentials": {"cell_angstrom": [10.5, 10.5, 30.0], "elements": "Si Si O O Si O O Si O Si Si Si O O O O Si Si O O O O Si O O O O O Si O Si O O O O O Si O Si O Si O O O O O O O O O Si O Si Si Si Si O Si O O O O O Si Si O O O O O O Si O O O O O O Hf O O O O O Hf O O Hf O Hf O O Hf O O O Hf Hf O Hf Hf O O Hf O O O O Hf Hf O Hf Hf Hf O O O O Hf O O O O O O O Hf O Hf Hf O O Hf O O O O Hf Hf Hf O Hf O O O W O O W O O O O O Ce O O Ce O O O O O O O O O W W W W O O O", "tags": "100111101110010111010010101001011010100111000111111010001110000100111010112212212112222221111121121222211212222121211112221111112122212121211122111111111111111111111111111111", "positions_angstrom": [[7.554, 2.438, 11.372], [10.06, 7.42, 6.098], [2.42, 7.739, 7.237], [3.318, 8.255, 9.652], [1.382, 10.484, 13.668], [0.594, 3.469, 9.252], [6.327, 5.727, 9.804], [6.4, 3.985, 6.645], [5.982, 10.228, 10.542], [2.54, 1.65, 11.502], [9.701, 1.188, 12.467], [7.18, 6.887, 5.792], [9.618, 8.591, 7.15], [4.03, 1.271, 11.144], [2.889, 2.609, 8.161], [0.583, 9.364, 9.692], [0.705, 3.541, 10.871], [7.667, 4.907, 9.369], [6.654, 5.325, 5.702], [0.093, 4.958, 11.373], [2.307, 5.9, 5.441], [6.117, 7.909, 5.062], [5.053, 5.065, 10.588], [0.992, 3.598, 6.635], [4.498, 3.854, 9.666], [8.722, 7.001, 5.233], [9.913, 7.653, 11.268], [6.251, 1.048, 8.209], [8.091, 9.01, 7.515], [5.324, 4.65, 12.111], [3.432, 8.661, 8.087], [1.767, 0.868, 10.36], [2.353, 1.162, 13.043], [0.709, 1.144, 8.082], [7.783, 3.856, 10.648], [4.889, 4.062, 7.214], [10.254, 6.279, 10.446], [2.571, 5.163, 7.916], [4.986, 8.916, 5.687], [3.78, 6.007, 10.505], [1.484, 0.055, 9.009], [1.137, 9.43, 12.426], [0.806, 8.001, 5.194], [0.138, 6.085, 6.859], [6.625, 2.439, 6.064], [6.103, 2.007, 12.024], [7.893, 1.437, 10.151], [2.232, 7.194, 12.037], [10.49, 2.281, 11.568], [9.007, 5.846, 9.477], [2.594, 7.039, 10.45], [2.778, 10.134, 8.08], [0.022, 9.172, 11.239], [1.266, 2.675, 7.97], [3.678, 4.028, 8.281], [6.469, 0.862, 6.584], [4.372, 7.459, 13.394], [5.32, 0.569, 11.735], [8.371, 2.037, 12.715], [7.447, 4.266, 7.844], [7.717, 10.283, 6.528], [4.834, 8.659, 7.293], [3.55, 8.438, 5.0], [7.008, 0.304, 9.445], [1.484, 5.181, 6.69], [7.299, 7.582, 7.278], [2.251, 3.254, 11.358], [7.908, 9.539, 9.011], [9.429, 10.319, 11.61], [5.354, 0.035, 5.659], [5.128, 10.148, 13.032], [2.321, 7.546, 5.622], [2.783, 2.675, 19.241], [4.573, 9.101, 15.67], [3.682, 4.394, 24.949], [6.127, 7.888, 24.997], [5.2, 4.209, 20.739], [6.447, 6.136, 23.184], [7.564, 0.888, 23.464], [5.017, 6.318, 17.912], [3.726, 6.133, 22.988], [4.402, 2.293, 15.438], [0.267, 6.146, 19.465], [8.98, 9.636, 22.988], [7.564, 4.387, 23.47], [8.934, 7.888, 24.945], [3.681, 0.889, 24.94], [2.315, 7.885, 23.466], [6.122, 0.884, 24.989], [9.269, 2.68, 20.898], [5.114, 0.853, 20.653], [10.387, 0.925, 21.062], [9.31, 9.709, 20.902], [7.852, 9.747, 19.438], [8.928, 0.89, 24.941], [2.68, 5.899, 19.143], [2.873, 9.672, 16.817], [10.228, 6.136, 24.574], [10.314, 7.945, 21.082], [2.315, 4.387, 23.471], [4.98, 9.634, 24.568], [6.446, 2.638, 23.182], [1.2, 9.637, 23.186], [3.791, 2.249, 17.394], [2.763, 9.777, 19.177], [6.126, 4.383, 25.0], [2.478, 8.119, 21.246], [8.974, 2.641, 22.988], [4.978, 6.135, 24.576], [2.312, 0.888, 23.469], [3.725, 2.644, 22.99], [9.254, 6.147, 20.904], [7.567, 7.886, 23.47], [3.979, 2.685, 20.896], [1.196, 6.136, 23.179], [0.253, 9.67, 19.301], [7.816, 7.898, 21.32], [4.597, 0.232, 17.414], [1.358, 0.93, 19.533], [8.932, 4.394, 24.946], [3.728, 9.634, 22.984], [1.195, 2.637, 23.179], [6.639, 8.447, 17.458], [2.496, 4.103, 21.349], [2.553, 0.914, 21.26], [7.903, 6.254, 19.311], [1.348, 7.932, 19.621], [2.375, 7.841, 17.614], [10.227, 9.636, 24.575], [1.328, 4.373, 19.79], [0.877, 7.884, 24.996], [0.871, 0.888, 24.998], [4.977, 2.637, 24.575], [7.887, 4.418, 21.27], [0.875, 4.384, 24.996], [7.836, 0.968, 21.3], [3.684, 7.887, 24.938], [3.844, 9.65, 20.874], [10.226, 2.637, 24.573], [6.895, 7.989, 19.5], [1.94, 9.826, 15.013], [6.77, 1.051, 19.465], [6.451, 9.635, 23.176], [8.974, 6.138, 22.988], [7.053, 0.664, 17.374], [6.938, 5.285, 15.372], [0.919, 5.494, 16.824], [6.928, 9.753, 14.904], [5.899, 8.488, 13.761], [10.45, 0.773, 13.837], [5.387, 2.521, 18.64], [3.298, 4.28, 17.114], [2.855, 4.928, 13.559], [2.134, 1.005, 17.38], [4.846, 3.42, 13.791], [6.888, 8.2, 12.424], [3.182, 6.661, 15.578], [6.59, 4.431, 19.282], [5.147, 5.049, 15.251], [6.628, 7.117, 14.849], [7.15, 3.98, 14.208], [0.93, 7.01, 14.332], [5.166, 8.395, 20.172], [0.24, 2.698, 19.325], [7.178, 4.646, 16.998], [10.071, 7.97, 16.794], [8.906, 5.819, 15.31], [10.442, 6.58, 15.856], [2.724, 6.631, 13.786], [3.349, 6.054, 17.452], [6.129, 9.864, 16.55], [1.2, 6.592, 9.739], [10.374, 4.4, 21.205], [7.954, 2.643, 19.328]]}, "structure_after_r2SCAN": {"cell_angstrom": [10.5, 10.5, 30.0], "elements": "Si Si O O Si O O Si O Si Si Si O O O O Si Si O O O O Si O O O O O Si O Si O O O O O Si O Si O Si O O O O O O O O O Si O Si Si Si Si O Si O O O O O Si Si O O O O O O Si O O O O O O Hf O O O O O Hf O O Hf O Hf O O Hf O O O Hf Hf O Hf Hf O O Hf O O O O Hf Hf O Hf Hf Hf O O O O Hf O O O O O O O Hf O Hf Hf O O Hf O O O O Hf Hf Hf O Hf O O O W O O W O O O O O Ce O O Ce O O O O O O O O O W W W W O O O", "tags": "100111101110010111010010101001011010100111000111111010001110000100111010112212212112222221111121121222211212222121211112221111112122212121211122111111111111111111111111111111", "positions_angstrom": [[7.657, 2.521, 11.315], [10.06, 7.42, 6.098], [2.42, 7.739, 7.237], [3.333, 8.248, 9.64], [1.326, 10.592, 13.711], [0.563, 3.506, 9.206], [6.326, 5.815, 9.685], [6.4, 3.985, 6.645], [5.73, 10.471, 10.48], [2.528, 1.858, 11.573], [9.749, 1.257, 12.441], [7.18, 6.887, 5.792], [9.618, 8.591, 7.15], [4.135, 1.922, 11.632], [2.889, 2.609, 8.161], [0.61, 9.54, 9.807], [0.647, 3.576, 10.822], [7.677, 4.991, 9.305], [6.654, 5.325, 5.702], [-0.062, 4.942, 11.336], [2.307, 5.9, 5.441], [6.117, 7.909, 5.062], [5.098, 5.146, 10.53], [0.992, 3.598, 6.635], [4.492, 3.921, 9.662], [8.722, 7.001, 5.233], [9.902, 7.708, 11.254], [6.251, 1.048, 8.209], [8.091, 9.01, 7.515], [5.56, 4.722, 11.994], [3.432, 8.661, 8.087], [2.242, 0.91, 10.306], [2.244, 1.272, 13.053], [0.709, 1.144, 8.082], [7.803, 3.901, 10.523], [4.889, 4.062, 7.214], [10.23, 6.322, 10.446], [2.571, 5.163, 7.916], [4.986, 8.916, 5.687], [3.803, 6.052, 10.614], [1.571, 0.139, 9.064], [1.064, 9.517, 12.494], [0.806, 8.001, 5.194], [0.138, 6.085, 6.859], [6.625, 2.439, 6.064], [6.367, 1.982, 12.156], [7.906, 1.416, 10.158], [2.262, 7.368, 12.061], [10.691, 2.102, 11.386], [9.006, 5.944, 9.419], [2.611, 7.08, 10.505], [2.778, 10.134, 8.08], [-0.023, 9.241, 11.304], [1.266, 2.675, 7.97], [3.678, 4.028, 8.281], [6.469, 0.862, 6.584], [4.468, 7.668, 13.376], [5.285, 0.795, 11.797], [8.64, 2.394, 12.595], [7.447, 4.266, 7.844], [7.717, 10.283, 6.528], [4.834, 8.659, 7.293], [3.55, 8.438, 5.0], [6.946, 0.323, 9.47], [1.484, 5.181, 6.69], [7.299, 7.582, 7.278], [2.18, 3.445, 11.342], [7.804, 9.524, 9.02], [9.345, 10.356, 11.689], [5.354, 0.035, 5.659], [4.959, 10.282, 12.98], [2.321, 7.546, 5.622], [2.652, 3.187, 18.986], [4.606, 9.551, 15.633], [3.572, 4.943, 24.74], [6.017, 8.438, 24.788], [5.077, 4.76, 20.648], [6.337, 6.686, 22.975], [7.454, 1.438, 23.255], [5.252, 6.934, 18.014], [3.616, 6.683, 22.779], [4.564, 2.532, 15.352], [0.323, 6.732, 19.313], [8.87, 10.185, 22.778], [7.454, 4.937, 23.261], [8.824, 8.438, 24.736], [3.571, 1.439, 24.73], [2.205, 8.435, 23.257], [6.012, 1.433, 24.78], [9.164, 3.207, 20.695], [5.003, 1.379, 20.556], [10.28, 1.464, 20.87], [9.153, 10.264, 20.701], [7.706, 10.256, 19.243], [8.818, 1.44, 24.732], [2.867, 6.136, 19.047], [2.946, 10.099, 16.8], [10.118, 6.686, 24.364], [10.202, 8.527, 20.892], [2.205, 4.937, 23.262], [4.87, 10.184, 24.359], [6.336, 3.188, 22.973], [1.09, 10.186, 22.977], [3.806, 2.712, 17.274], [2.604, 10.302, 18.981], [6.016, 4.933, 24.791], [2.374, 8.679, 21.039], [8.864, 3.191, 22.779], [4.868, 6.684, 24.367], [2.202, 1.438, 23.26], [3.615, 3.194, 22.781], [9.201, 6.711, 20.708], [7.457, 8.435, 23.261], [3.854, 3.227, 20.687], [1.086, 6.685, 22.97], [0.086, 10.248, 19.077], [7.693, 8.423, 21.091], [4.662, 0.673, 17.43], [1.22, 1.484, 19.335], [8.822, 4.943, 24.737], [3.618, 10.183, 22.775], [1.085, 3.186, 22.97], [6.777, 9.016, 17.217], [2.336, 4.577, 21.117], [2.431, 1.457, 21.031], [7.898, 6.767, 19.107], [1.21, 8.572, 19.451], [2.565, 8.211, 17.625], [10.117, 10.185, 24.366], [1.216, 4.877, 19.518], [0.767, 8.434, 24.787], [0.761, 1.438, 24.789], [4.867, 3.186, 24.366], [7.78, 4.966, 21.081], [0.765, 4.934, 24.787], [7.728, 1.48, 21.104], [3.574, 8.437, 24.729], [3.746, 10.211, 20.694], [10.116, 3.186, 24.364], [6.778, 8.472, 19.261], [1.91, 9.95, 15.034], [6.627, 1.538, 19.314], [6.341, 10.184, 22.967], [8.864, 6.688, 22.779], [7.03, 1.269, 17.152], [7.033, 5.538, 15.256], [0.942, 5.562, 16.962], [6.931, 10.182, 14.679], [5.988, 8.757, 13.702], [10.392, 0.878, 13.866], [5.254, 3.028, 18.64], [3.708, 4.786, 16.975], [3.021, 5.119, 13.54], [2.179, 1.47, 17.116], [5.012, 3.592, 13.688], [6.922, 8.543, 12.31], [3.282, 6.977, 15.574], [6.503, 4.954, 19.225], [5.267, 5.423, 14.918], [6.779, 7.443, 14.766], [7.308, 4.147, 14.204], [1.021, 7.02, 14.361], [5.067, 9.022, 19.9], [0.099, 3.204, 19.089], [7.031, 4.949, 16.898], [10.372, 8.161, 16.826], [8.975, 6.088, 15.407], [10.58, 6.705, 15.938], [2.85, 6.815, 13.8], [3.598, 6.531, 17.492], [6.172, 10.418, 16.362], [1.215, 6.594, 9.809], [10.248, 4.935, 20.93], [7.82, 3.132, 19.173]]}, "run_times": ["melt and quench of 2 cells with the learned potential PET-MAD, 64 runs (174 atoms): 2,205 to 5,605 s each on 4 vCPUs (AMD EPYC, Intel Xeon).", "r²SCAN relaxation, 128 runs (174 atoms): 479 to 16,549 s each on 16 vCPUs (AMD EPYC, Intel Xeon).", "HSE06 single point, 4 runs (174 atoms): 662 to 1,140 s each on 16 vCPUs (AMD EPYC, Intel Xeon)."]}